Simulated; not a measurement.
{"material": "amorphous Al₅₅Si₄₅ oxynitride with 6% N", "family": "silicate glasses and oxynitrides", "design": {"base": "Al", "second": "Si", "second_percent": 45, "third": null, "third_percent": 0, "fourth": null, "fourth_percent": 0, "nitrogen": 6}, "nominal_atomic_percent": {"Al": 20.56, "N": 3.76, "O": 58.86, "Si": 16.82}, "method": "One cell of this glass, which learned potentials quenched from the melt and DFT then relaxed. One cell's values scatter about the glass's. Springs kept the hot anions from pairing. So fast a quench leaves more disorder than a real glass has, and the composition may really crystallise or unmix. VASP then calculated the cells in r²SCAN+rVV10 at one k-point, without spin. A learned potential proposes how the ions follow a strain or a field, and directions in which it slides are pinned. That can leave one cell's modulus a fifth too high. The moduli are Voigt's averages, an upper bound. Neighbours are counted within 1.32 times the cation's usual distance to its three nearest anions, and their means are over the cations. The mean bond length averages each kind of bond's median. The formation energy is from the elements' crystals and molecules, with no correction. The electrons' responses are plain r²SCAN's. The spectrum is of independent electrons on a finer mesh, with the empty bands raised by HSE06's shift. Tauc's line is fitted where α is 30,000 to 200,000 per cm, and no gap is given where it ends well below the cells' lowest transitions. The index is at 633 nm, from ε∞ in a finite field, with that spectrum's dispersion.", "check_against_measurements": {"summary": "Against measurements on dense films and bulk glasses of oxides and oxynitrides, this method's mean error, and its root-mean-square error in a change, were: density 1% low and 5% (45 cases); Young's modulus 18% low and 21% (29 cases); index 1% high and 3% (34 cases); dielectric constant κ 3% low and 37% (76 cases); Tauc gap 13% low and 23% (31 cases, and 1 with no value). Over amorphous materials of all sorts, they were 1% high and 2% for 50 bond lengths, and 1% high and 13% for 53 coordination numbers. No formation energy or thermal conductivity was compared.", "properties": {"density": {"bar": "met", "least_change_taken_as_resolved": "12%"}, "Young's modulus": {"bar": "missed, with an error in a change of 21% (23% among films), against a bar of 11% and 64% for predicting no change", "least_change_taken_as_resolved": "26%"}, "refractive index": {"bar": "missed, with an error in a change of 4.1% among films, against a bar of 3.5% and 19% for predicting no change", "least_change_taken_as_resolved": "7%"}, "dielectric constant κ": {"bar": "missed, with an error in a change of 37% (45% among films), against a bar of 15% and 90% for predicting no change", "least_change_taken_as_resolved": "45%"}, "Tauc gap": {"bar": "missed, with an error in a change of 23%, against a bar of 9% and 39% for predicting no change", "least_change_taken_as_resolved": "26%"}, "mean bond length": {"bar": "missed, with an error in a change of 2.7% among films, against a bar of 2% and 22% for predicting no change", "least_change_taken_as_resolved": "4%"}, "mean coordination number": {"bar": "missed, with an error in a change of 13% (15% among films), against a bar of 10% and 69% for predicting no change", "least_change_taken_as_resolved": "17%"}}}, "atoms_in_the_cell": {"Al": 22, "N": 4, "O": 61, "Si": 17}, "density_g_per_cm3": 2.894, "youngs_modulus_gpa": 115.465, "mean_coordination": 4.179, "mean_bond_length_angstrom": 1.734, "formation_energy_ev_per_atom": -2.941, "bulk_modulus_gpa": 97.776, "shear_modulus_gpa": 44.301, "failures": [], "structure_from_the_learned_potential": {"cubic_cell_side_angstrom": 10.645, "positions_angstrom": {"Al": [[2.726, 7.786, 3.21], [1.604, 2.346, 8.056], [4.758, 6.847, 0.865], [1.705, 9.923, 9.337], [9.547, 10.242, 0.465], [2.849, 3.275, 10.202], [9.479, 5.873, 2.247], [1.831, 7.395, 8.343], [7.476, 1.602, 7.498], [7.597, 7.27, 6.566], [8.84, 5.264, 9.679], [4.389, 9.279, 9.684], [3.8, 4.064, 6.965], [9.249, 0.652, 3.345], [7.043, 9.048, 0.081], [10.483, 2.617, 0.043], [1.257, 10.347, 1.79], [6.99, 4.668, 7.07], [6.2, 1.072, 2.673], [8.844, 9.795, 6.028], [2.388, 5.051, 2.585], [2.634, 2.667, 4.749]], "N": [[8.875, 8.362, 7.087], [6.237, 8.306, 5.894], [5.81, 5.422, 1.719], [9.615, 4.623, 3.525]], "O": [[6.857, 2.036, 9.025], [8.53, 4.321, 8.115], [3.102, 3.31, 8.404], [7.972, 5.716, 5.735], [8.841, 7.226, 3.153], [0.452, 3.608, 7.806], [5.274, 4.825, 7.159], [4.114, 2.46, 0.334], [7.848, 1.026, 2.469], [0.521, 8.632, 8.505], [5.981, 1.426, 4.332], [0.68, 10.02, 0.092], [8.267, 9.116, 1.449], [5.162, 8.6, 0.489], [10.18, 1.892, 4.07], [4.255, 2.858, 5.679], [10.482, 2.917, 1.689], [2.041, 6.342, 4.053], [4.687, 6.354, 9.783], [2.158, 9.85, 5.787], [8.443, 5.195, 0.941], [6.81, 0.164, 0.111], [6.98, 2.881, 0.862], [5.136, 6.474, 4.145], [6.915, 6.378, 7.895], [1.444, 0.488, 8.04], [1.773, 9.054, 2.738], [8.65, 9.712, 4.185], [6.487, 8.549, 3.215], [0.436, 6.08, 1.489], [2.194, 4.485, 0.732], [2.432, 4.463, 5.869], [6.821, 2.881, 6.41], [9.104, 1.418, 10.522], [7.273, 0.014, 6.709], [6.195, 4.046, 4.165], [4.83, 0.492, 1.891], [8.84, 9.35, 9.688], [7.082, 7.374, 10.219], [1.369, 2.29, 9.894], [9.35, 3.61, 5.829], [2.263, 1.081, 1.653], [10.217, 10.622, 2.098], [2.927, 8.63, 8.961], [10.326, 10.636, 6.004], [3.334, 6.71, 1.931], [3.18, 0.996, 4.215], [1.681, 1.886, 6.157], [9.509, 6.778, 9.249], [6.864, 4.884, 9.857], [1.516, 3.586, 3.546], [3.838, 4.301, 3.245], [1.597, 6.198, 9.554], [5.632, 9.408, 8.432], [9.179, 1.797, 7.653], [10.372, 4.392, 10.179], [4.022, 8.822, 4.218], [3.401, 0.01, 10.233], [0.022, 5.882, 5.704], [2.193, 6.873, 6.745], [4.659, 10.456, 6.166]], "Si": [[0.941, 5.405, 0.098], [5.521, 8.016, 4.412], [5.79, 2.777, 5.118], [6.925, 4.522, 0.844], [8.114, 8.63, 2.999], [1.162, 0.327, 6.397], [5.256, 5.062, 3.292], [7.408, 1.618, 10.467], [5.897, 9.67, 6.859], [10.55, 3.211, 3.241], [6.225, 6.351, 9.349], [3.512, 10.312, 5.011], [9.627, 3.3, 7.366], [9.548, 8.269, 8.633], [1.649, 5.883, 5.619], [3.678, 1.02, 0.915], [9.392, 5.049, 5.121]]}}, "structure_relaxed_by_dft": {"cubic_cell_side_angstrom": 10.646, "positions_angstrom": {"Al": [[2.721, 7.781, 3.206], [1.609, 2.347, 8.053], [4.757, 6.848, 0.869], [1.707, 9.925, 9.334], [9.544, 10.245, 0.464], [2.858, 3.27, 10.2], [9.484, 5.878, 2.252], [1.841, 7.4, 8.347], [7.477, 1.604, 7.503], [7.593, 7.27, 6.565], [8.845, 5.268, 9.68], [4.393, 9.286, 9.687], [3.803, 4.061, 6.964], [9.249, 0.65, 3.344], [7.052, 9.049, 0.078], [10.49, 2.612, 0.047], [1.254, 10.351, 1.781], [6.995, 4.668, 7.071], [6.197, 1.017, 2.699], [8.834, 9.809, 6.032], [2.383, 5.046, 2.583], [2.637, 2.685, 4.746]], "N": [[8.87, 8.37, 7.087], [6.224, 8.307, 5.896], [5.812, 5.43, 1.719], [9.598, 4.618, 3.524]], "O": [[6.853, 2.032, 9.029], [8.533, 4.324, 8.119], [3.111, 3.306, 8.403], [7.973, 5.715, 5.737], [8.838, 7.229, 3.158], [0.461, 3.615, 7.807], [5.278, 4.824, 7.16], [4.125, 2.456, 0.339], [7.844, 1.026, 2.472], [0.528, 8.634, 8.507], [5.986, 1.409, 4.347], [0.679, 10.037, 0.085], [8.267, 9.117, 1.452], [5.167, 8.597, 0.486], [10.174, 1.891, 4.073], [4.26, 2.859, 5.68], [10.477, 2.917, 1.69], [2.044, 6.343, 4.054], [4.688, 6.346, 9.792], [2.149, 9.857, 5.774], [8.451, 5.212, 0.942], [6.814, 0.16, 0.114], [7.004, 2.894, 0.857], [5.132, 6.471, 4.142], [6.916, 6.377, 7.894], [1.454, 0.49, 8.037], [1.785, 9.056, 2.718], [8.644, 9.717, 4.188], [6.477, 8.557, 3.217], [0.442, 6.073, 1.493], [2.196, 4.479, 0.732], [2.44, 4.463, 5.867], [6.829, 2.882, 6.412], [9.108, 1.42, 10.525], [7.269, 0.021, 6.703], [6.198, 4.042, 4.16], [4.827, 0.472, 1.896], [8.842, 9.349, 9.692], [7.088, 7.378, 10.217], [1.372, 2.296, 9.891], [9.358, 3.608, 5.836], [2.258, 1.089, 1.654], [10.216, 10.614, 2.102], [2.933, 8.636, 8.962], [10.316, 0.004, 6.011], [3.335, 6.703, 1.935], [3.177, 1.01, 4.208], [1.684, 1.897, 6.156], [9.52, 6.78, 9.249], [6.875, 4.891, 9.86], [1.506, 3.595, 3.55], [3.832, 4.293, 3.247], [1.608, 6.195, 9.553], [5.629, 9.422, 8.43], [9.183, 1.798, 7.665], [10.371, 4.387, 10.183], [4.014, 8.822, 4.216], [3.398, 0.01, 10.237], [0.029, 5.869, 5.703], [2.204, 6.88, 6.746], [4.649, 10.463, 6.164]], "Si": [[0.943, 5.401, 0.094], [5.51, 8.015, 4.415], [5.797, 2.775, 5.118], [6.935, 4.532, 0.849], [8.108, 8.635, 3.002], [1.157, 0.336, 6.393], [5.253, 5.057, 3.288], [7.408, 1.621, 10.477], [5.891, 9.678, 6.854], [10.543, 3.214, 3.242], [6.228, 6.352, 9.349], [3.506, 10.322, 5.002], [9.635, 3.305, 7.375], [9.55, 8.272, 8.627], [1.656, 5.885, 5.621], [3.678, 1.017, 0.921], [9.391, 5.045, 5.12]]}}, "run_times": ["melt and quench on the learned potential PET-MAD-S 1.6, 6 runs (99 to 104 atoms): 7,031 to 8,059 s each on 4 vCPUs (AMD EPYC).", "r²SCAN+rVV10 relaxation in VASP, 6 runs (99 to 104 atoms): 172 to 389 s each on 16 vCPUs (AMD EPYC, Intel Xeon).", "r²SCAN response to a field in VASP, 4 runs (99 to 104 atoms): 761 to 1,261 s each on 16 vCPUs (AMD EPYC, Intel Xeon).", "r²SCAN+rVV10 force constants in VASP, 4 runs (99 to 104 atoms): 368 to 844 s each on 16 vCPUs (AMD EPYC, Intel Xeon).", "r²SCAN+rVV10 elastic constants in VASP, 6 runs (99 to 104 atoms): 587 to 1,100 s each on 16 vCPUs (AMD EPYC, Intel Xeon).", "HSE06 levels in VASP, 4 runs (99 to 104 atoms): 102 to 141 s each on 16 vCPUs (AMD EPYC, Intel Xeon).", "r²SCAN optical spectrum in VASP, 4 runs (99 to 104 atoms): 335 to 891 s each on 16 vCPUs (AMD EPYC, Intel Xeon).", "r²SCAN response to a field in VASP (again, by damped steps, as the Born charges had missed their sum rule) (102 atoms): 1,218 s on 16 vCPUs (AMD EPYC)."]}